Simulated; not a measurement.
{"step": "CH3CH2I* → CH2CH2I* + H*", "covered_by": "(MeCp)*, 3 in the cell, or 1.9 a nm²", "abbreviations": {"MeCp": "methylcyclopentadienyl, C6H7"}, "face": "Ir(111)", "about": "Part of a network of reactions for the thermal atomic layer deposition of Ir on itself. The slab was cut from the crystal at rev-vdW-DF2's lattice (a = 3.859 Å), and is 11.1 Å thick, with its lowest 67% of atoms held. In rev-vdW-DF2's tests of this slab with Cl, CO and an adatom, a finer k-mesh than the energies' moved an energy of adsorption by up to 0.02 eV (1.0%), a wider cell (where the site was the same) by 0.05 eV (2.3%), and more held layers by 0.06 eV (2.9%), where the percentages are of those energies' mean size.", "method": "Plane-wave PAW DFT in our DFT code. rev-vdW-DF2 made the structures and vibrations, from starts that learned potentials proposed, and r²SCAN+rVV10, optB88-vdW and RPBE are single points on those structures. optB88-vdW is close kin to rev-vdW-DF2, so their agreement shows little. RPBE has no dispersion, so it binds large fragments too weakly, to the slab and to each other. A star marks what is adsorbed. Energies are electronic, with no zero-point energy unless they say so. PET-MAD ran with D3 dispersion. The slab is Ir150, with its lowest 100 atoms held, in a cell of 1.61 nm² by 30 Å, with a dipole correction. Its k-mesh is 2×2 shifted for structures and 3×3 shifted for energies, which are extrapolated from a Gaussian smearing of 0.2 eV. Each energy had a search for lower electronic states. rev-vdW-DF2's also tested for a magnet, and the other methods have spin only where it found one. In a bond or a structure the slab's atoms are marked (s) and the layer's (l), and z is from the slab's highest atom under the layer alone. Atoms count as bonded within 1.22 times the sum of their covalent radii plus 0.1 Å, and hollows of different stacking aren't told apart. Wavenumbers are with the slab held still, so by the reduced mass the stretch of a bond to one of its atoms is too low, by up to about half where that atom is much the lighter. The layer is held still too, so the stretch of a heavy atom's bond to one of its light atoms can be several times too low. The layer's copies are spectators, and whatever the equation names is added to them. Every structure has that same count, which stay whole on the slab but are arranged anew, and its energy is taken against the layer alone, as its own search arranged it, which needn't be the lowest way. What is added can squeeze the spectators into the rest of a small cell, which can cost more than on a wide face at this coverage. Only a metal atom that is added, bare or in a complex, may bond to spectators, and not if one of its ligands is their like. Any other bond to one counts as another species, and so as another step. Whether such a layer would form, or last at a process's temperature, isn't tested here. Each reactant and product is at its lowest found, in a cell of its own with the whole layer.", "the_layer_alone_in_rev-vdW-DF2": {"copies_by_their_bonds": {"C to 1 Ir (×5)": 3}}, "search": "The learned potential PET-MAD began 18 scans and 40 guesses with the bonds half made, tried tops in 80 further arrangements of the spectators, and refined the lowest. DFT tried 3 of its lowest paths, and a lower one may exist. Moves between sites, of the spectators too, are taken to be faster than the step.", "known_errors": ["Against 15 barriers of small molecules on Ru, Rh, Ir and NiAl, derived from measurements (three are those of functionals that match molecular beams, one of them RPBE), the mean absolute error was 0.41 eV (46% of the mean size) in rev-vdW-DF2, 0.50 (55%) in r²SCAN+rVV10, 0.35 (39%) in optB88-vdW and 0.16 (18%) in RPBE. On average rev-vdW-DF2 put the 7 from the gas 0.56 eV (77%) too low, the 5 splittings on the surface 0.29 eV (31%) too low and the 3 recombinations 0.28 eV (22%) too high. In rev-vdW-DF2, 29 differences between them of over 0.2 eV (0.87 on average) were 58% off, and 86% had the right sign. So rev-vdW-DF2 missed our pass mark (0.2 eV and 25%, with differences under 50% off and 85% right in sign). RPBE met it. Trends between faces are barely tested. No measured case had a halogen, a precursor or a large ligand, or was on Mo or a silicide.", "That check is of clean faces. Among spectators only two values were checked, water's binding among O on Ru and CO's barrier to burning among O on Rh (with 0.44 of a layer, against the measured 0.5), and the mean absolute error was 0.18 eV (20% of the mean size) in rev-vdW-DF2, 0.33 (37%) in r²SCAN+rVV10, 0.18 (21%) in optB88-vdW and 0.27 (30%) in RPBE. These are too few for a pass.", "A lower arrangement may exist. A fragment that is no step's reactant has seldom had such a start.", "Of 161 random states and tops on covered faces, a search twice as long from another seed found one lower by over 0.1 eV for 29 (18%), by 1.12 eV at most, and only a higher one for 25. It found one for 1 of the 2 that had none.", "In 14 random cases with no spin in the narrower cells, VASP's r²SCAN+rVV10 gave the saddles' heights over their two ends within 0.008 eV of this program's on average (1.0% of their mean size), and 0.04 eV at worst."], "outcome": "The top is a saddle that was converged on DFT's forces, with a negative curvature along its mode. DFT relaxations from its two sides gave the structures before and after it. Those could stop at 0.05 eV/Å, so either may be a shelf and no true minimum.", "top_above_the_reactants_eV": {"covered": {"rev-vdW-DF2": 0.4, "r²SCAN+rVV10": 0.38, "optB88-vdW": 0.49, "RPBE": 0.62, "range": "0.24 eV, 51% of their mean size (0.11 eV without RPBE)"}, "clean": {"rev-vdW-DF2": 0.22, "r²SCAN+rVV10": 0.23, "optB88-vdW": 0.24, "RPBE": 0.29}}, "top_above_the_free_molecule_eV": {"covered": {"rev-vdW-DF2": -0.56, "r²SCAN+rVV10": -0.77, "optB88-vdW": -0.57, "RPBE": 0.85, "range": "1.62 eV, 236% of their mean size (0.21 eV without RPBE)", "signs": "differ, but only by RPBE's"}, "clean": {"rev-vdW-DF2": -0.96, "r²SCAN+rVV10": -1.19, "optB88-vdW": -0.9, "RPBE": 0.14}}, "top_above_the_products_eV": {"covered": {"rev-vdW-DF2": 0.41, "r²SCAN+rVV10": 0.53, "optB88-vdW": 0.44, "RPBE": 0.21, "range": "0.32 eV, 81% of their mean size (0.12 eV without RPBE)"}, "clean": {"rev-vdW-DF2": 0.36, "r²SCAN+rVV10": 0.48, "optB88-vdW": 0.38, "RPBE": 0.18}}, "reaction_energy_eV": {"covered": {"rev-vdW-DF2": -0.01, "r²SCAN+rVV10": -0.16, "optB88-vdW": 0.05, "RPBE": 0.4, "range": "0.56 eV, 361% of their mean size (0.21 eV without RPBE)", "signs": "differ"}, "clean": {"rev-vdW-DF2": -0.15, "r²SCAN+rVV10": -0.26, "optB88-vdW": -0.14, "RPBE": 0.1}}, "rise_of_the_top_from_the_clean_face_eV": {"rev-vdW-DF2": 0.39, "r²SCAN+rVV10": 0.42, "optB88-vdW": 0.33, "RPBE": 0.71, "range": "0.38 eV, 82% of their mean size (0.09 eV without RPBE)", "signs": "agree"}, "rates": {"about": "By transition-state theory, at kT/h over the highest in free energy of the top and the two sides, with no tunnelling, diffusion or count of equivalent paths. Where two fragments meet, a constant is per site, and is to be multiplied by both coverages. The adsorbate's atoms vibrate harmonically on a rigid slab, with imaginary modes and those under 50 cm⁻¹ raised to that, which understates the entropy of what is loosely bound. They leave out the layer's own vibrations and the entropy of its arrangements.", "°C": [200, 300, 400], "forward": {"rev-vdW-DF2_zero_point_change_to_the_top_eV": -0.12, "rev-vdW-DF2_prefactor_over_the_top_at_300_°C_per_s": "4.3e+12", "log10_rate_constant_per_s": {"rev-vdW-DF2": [9.6, 10.2, 10.6], "r²SCAN+rVV10": [9.8, 10.3, 10.7], "optB88-vdW": [8.7, 9.4, 9.9], "RPBE": [7.3, 8.3, 9.0], "range": [2.5, 2.0, 1.7], "range_without_RPBE": [1.1, 0.9, 0.8]}}, "backward": {"rev-vdW-DF2_zero_point_change_to_the_top_eV": 0.0, "rev-vdW-DF2_prefactor_over_the_top_at_300_°C_per_s": "4.1e+13", "log10_rate_constant_per_s": {"rev-vdW-DF2": [9.2, 10.0, 10.6], "r²SCAN+rVV10": [7.9, 9.0, 9.7], "optB88-vdW": [8.9, 9.8, 10.4], "RPBE": [11.3, 11.8, 12.1], "range": [3.4, 2.8, 2.4], "range_without_RPBE": [1.3, 1.0, 0.9]}}, "from_the_gas": {"about": "Of an ideal gas that is trapped at every collision, and then either leaves or takes this step, on 15 sites a nm². It assumes a free way to where the path begins, which may be a ready hole in the layer, so the real chance may be orders of magnitude lower.", "collisions_per_site_and_s_at_10_Pa": [6500.0, 5900.0, 5400.0], "log10_chance_per_collision_if_the_way_in_is_free": {"rev-vdW-DF2": [0.0, 0.0, 0.0], "r²SCAN+rVV10": [0.0, 0.0, 0.0], "optB88-vdW": [0.0, 0.0, 0.0], "RPBE": [-12.3, -10.7, -9.5], "range": [12.3, 10.7, 9.5], "range_without_RPBE": [0.0, 0.0, 0.0]}}}, "in_rev-vdW-DF2": {"apart": {"CH3CH2I*": "I to 1 Ir", "CH2CH2I*": "C to 1 Ir; I to 1 Ir", "H*": "H to 1 Ir"}, "along_the_path": {"before": {"eV_against_the_top_on_the_structures_mesh": -0.19, "parting_C1–H2_Å": 1.1, "bonded": "I to 1 Ir"}, "top": {"eV_against_the_top_on_the_structures_mesh": 0.0, "parting_C1–H2_Å": 1.19, "bonded": "I to 3 Ir"}, "after": {"eV_against_the_top_on_the_structures_mesh": -0.7, "parting_C1–H2_Å": 2.84, "bonded": "H to 1 Ir; I to 3 Ir"}}, "at_the_top": {"bonds_to_the_slab_Å": {"I8–Ir(s)": [2.74, 2.77, 2.86]}, "own_bonds_Å": {"C1–H2": 1.19, "C1–H3": 1.1, "C1–H4": 1.1, "C1–C5": 1.45, "C5–H6": 1.09, "C5–H7": 1.09, "C5–I8": 2.61}, "bader_charge_e": 0.08, "bader_charges_e": {"C1": -0.01, "H2": 0.03, "H3": 0.02, "H4": 0.03, "C5": -0.11, "H6": 0.02, "H7": 0.03, "I8": 0.09}, "work_function_eV": {"the_layer_alone": 4.01, "with_it": 3.76}, "wavenumbers_cm-1": "94i 49 63 65 90 110 188 258 288 620 770 850 949 1061 1139 1183 1295 1400 1437 1917 2968 3035 3036 3122", "to_the_nearest_spectators_Å": ["I8–H(l) 3.01", "I8–H(l) 3.23", "I8–H(l) 3.46"], "structure_Å": "C1 0.00 0.00 2.98; H2 -0.08 -0.19 1.81; H3 0.94 0.56 3.05; H4 -0.87 0.65 3.15; C5 -0.03 -1.24 3.74; H6 0.89 -1.60 4.21; H7 -0.94 -1.52 4.26; I8 -0.15 -3.26 2.10; Ir(s) -1.53 -2.55 -0.16; Ir(s) -0.11 -4.96 -0.21; Ir(s) 1.27 -2.56 -0.18; H(l) 2.70 -3.86 2.86; H(l) -2.74 -5.15 2.48; H(l) 0.13 -6.69 2.48"}}, "notes": ["Some of the clean face's values are from a cell of another width.", "Past the top further bonds part, to give C2H4* + H* + I*, so the path doesn't end at the equation's products.", "In RPBE the reactant lies above the free molecule at this structure, so barriers and rates from that state mean little there."], "doubts": ["The barrier to getting through the layer from the gas has no estimate here, and may be what limits this step."], "run_times": ["a search for a fragment's layers with the learned potential PET-MAD (241 atoms): 2,875 s on 16 vCPUs (AMD EPYC).", "anneals by molecular dynamics, and relaxations with a learned potential, and not DFT (189 atoms): 151 s on one shared H100.", "relaxations with a learned potential, and not DFT (189 atoms): 2 s on one shared H100.", "rev-vdW-DF2 relaxation of a slab in our DFT code, 4 runs (189 atoms): 233 to 504 s each on 16 vCPUs (AMD EPYC).", "a run of our DFT code that needed more memory, 2 runs (189 to 197 atoms): 253 to 550 s each on 16 vCPUs (AMD EPYC).", "rev-vdW-DF2 single point on a slab in our DFT code, with a search for lower electronic states, 2 runs (189 to 197 atoms): 839 to 963 s each on 32 vCPUs (AMD EPYC).", "a search for a fragment's poses with the learned potential PET-MAD (158 atoms): 838 s on 16 vCPUs (AMD EPYC).", "a search for a step's saddles with the learned potential PET-MAD, 2 runs (158 to 197 atoms): 1,165 to 4,168 s each on 16 vCPUs (AMD EPYC, Intel Xeon).", "a search for a fragment's poses among spectators with the learned potential PET-MAD (197 atoms): 916 s on 16 vCPUs (Intel Xeon).", "rev-vdW-DF2 search for a saddle and its ends in our DFT code, with the learned potential PET-MAD choosing the steps (197 atoms): 5,947 s on 16 vCPUs (AMD EPYC).", "r²SCAN+rVV10 single point on a slab in our DFT code, with a search for lower electronic states, 2 runs (189 to 197 atoms): 654 to 682 s each on 16 vCPUs (AMD EPYC).", "optB88-vdW single point on a slab in our DFT code, with a search for lower electronic states, 2 runs (189 to 197 atoms): 233 to 251 s each on 16 vCPUs (AMD EPYC).", "RPBE single point on a slab in our DFT code, with a search for lower electronic states, 2 runs (189 to 197 atoms): 181 to 196 s each on 16 vCPUs (AMD EPYC).", "rev-vdW-DF2 single point on a slab in our DFT code, with a search for lower electronic states (189 atoms): 160 s on 16 vCPUs (AMD EPYC).", "rev-vdW-DF2 force constants of an adsorbate by finite differences in our DFT code, 2 runs (197 atoms): 2,209 to 2,310 s each on 16 vCPUs (AMD EPYC, Intel Xeon)."]}